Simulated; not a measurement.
{"formula": "Sc5MgPd4", "space_group": "P4/mmm", "property": "Bader charges", "method": {"name": "r²SCAN, with Bader's analysis of the density", "program": "our DFT code", "known_error": "In our tests on over 100 crystals, our DFT code's and VASP's mean charges of an element differed by 0.01 e in the median, and by about 0.3 e at most, in perchlorates, where our DFT code's match a calculation with all the electrons."}, "notes": ["Sites are numbered by element in the order of the structure's list, and are given only where an element's atoms differ by 0.05 e or more.", "A Bader charge is not an oxidation state: in a salt it's usually smaller, and in an alloy it also counts how the atoms share the space.", "Our own script averages the atoms' charges, and gives any maximum of the density on a bond between two like atoms of a non-metal or metalloid to those atoms.", "Electrons between the atoms, as in an electride, count as an atom's unless the density has a maximum there."], "structure": {"cell": {"a": 3.309, "c": 17.397}, "sites": [["Sc", "1a", 0, 0, 0], ["Sc", "2g", 0, 0, 0.1886], ["Sc", "2g", 0, 0, 0.3747], ["Mg", "1d", 0.5, 0.5, 0.5], ["Pd", "2h", 0.5, 0.5, 0.0952], ["Pd", "2h", 0.5, 0.5, 0.286]], "relaxed_in": "r²SCAN", "starting_structure": "a calculated one from the Alexandria database"}, "values": {"mean_charges_e": {"Sc": 1.49, "Mg": -0.2, "Pd": -1.81}, "charges_of_unlike_sites_e": {"Sc1": 1.6, "Sc2": 1.6, "Sc3": 1.33, "Pd1": -1.62, "Pd2": -2.01}, "mean_basin_volumes_Å3": {"Sc": 12.1, "Mg": 22.8, "Pd": 26.7}}, "ground_state": {"method": "r²SCAN", "program": "our DFT code", "energy_above_hull_meV_per_atom": 19, "magnetic_order": "none"}, "run_times": {"this_property": ["Our DFT code, r²SCAN single point with Bader charges (10 atoms, 484 k-points): 28 s on 4 vCPUs (AMD EPYC)."]}}